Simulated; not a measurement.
{"material": "amorphous SiO₂/largely crystalline HfO₂ with an oxide layer of 50% Ge and 50% Pm", "family": "dipole layers between amorphous silica and largely crystalline hafnia", "design": {"dopant": "Pm", "codopant": "Ge", "share": 50}, "added_cations_1e14_per_cm2": {"Ge": 3.63, "Pm": 3.63}, "method": "Learned potentials made this structure. NEP89 quenched the two films, and PET-MAD relaxed them, and then, with every mass set to 25 u, melted the middle of the stack at 5000 K, held it at 3200 K for 4.5 ps, cooled it to 1400 K in 9 ps and then to 100 K, and relaxed it. r²SCAN in our DFT code at 500 eV (PAW, Γ point, dipole correction) then relaxed it for up to 12 steps, towards 0.12 eV/Å. Atoms tagged 0 stayed where the potentials put them, and those tagged 2 moved as one body. The undoped stacks' and crystalline oxides' values were calculated beforehand in our DFT code, with the same PAW files. A threshold shift is the vacuum step of a blank, which is the same stack with a layer of HfO₂, less this stack's. The learned potential is poor for open 4f shells, so it melted La in place of Pm, and only the DFT relaxation tells the two apart. There Pm is trivalent, with its 4f electrons held in the core, so their levels are left out of the gap.", "check_against_measurements": "This method missed its check: for six elements, differences between mean shifts were 0.32 V off, where 0.25 was allowed and predicting no change gives 0.44. That supports a large change's direction, and not its size. The other quantities are unchecked. No measured shift was compared for Ge. No measured shift was compared for Pm.", "limits": "There is no silicon channel, gate metal or fixed charge, and the layer was put at the interface by hand. The potentials have no explicit long-range electrostatics. PET-MAD's energies favour large dipoles more than r²SCAN's do, so it probably exaggerates differences between layers. The slab's free faces can set its gap. The melt's height is fixed by an assumed volume for each oxide, which the added thickness mostly repeats.", "note": "This is one small glass. Its step scatters from glass to glass by 0.6 to 1.2 V, depending on the layer, so only the mean of many is a prediction. A state's shares are as our DFT code divides it among the atoms, and another division would give other shares.", "caution": "Some of these results are doubtful; see the notes after them.", "zero_of_the_shifts": "The blank only adds HfO₂ to HfO₂, which should shift nothing, yet its vacuum step lies 0.26 ± 0.05 V from that of the stack with no layer, for an unknown cause. So the zero of these shifts is unsure by about that much, and those from the blank were mostly more negative than the measured ones. This layer's mean shift is negative from the blank and positive from the stack with no layer, so the calculation doesn't show which way it moves a threshold.", "threshold_shift_of_all_cells_V": {"mean": -0.233, "standard_error": 0.072, "cells": 126, "mean_from_the_stack_with_no_layer": 0.036}, "r2SCAN": {"vacuum_step_hafnia_less_silica_eV": -2.307, "slab_gap_eV": 3.584, "highest_filled_state_shares": {"Si": 0.0, "O": 0.96, "Hf": 0.01, "Ge": 0.01, "Pm": 0.02}, "lowest_empty_state_shares": {"Si": 0.0, "O": 0.4, "Hf": 0.59, "Ge": 0.01, "Pm": 0.0}, "threshold_shift_V": 0.702, "largest_force_left_eV_per_angstrom": 0.092, "dopants": {"Ge": {"effective_coordination_number": 4.35, "oxygen_bond_angstrom": 1.809, "share_of_its_oxygens_on_Si": 0.11, "share_of_its_oxygens_on_Hf": 0.67}, "Pm": {"effective_coordination_number": 5.64, "oxygen_bond_angstrom": 2.369, "share_of_its_oxygens_on_Si": 0.35, "share_of_its_oxygens_on_Hf": 0.52}}, "Si_O_Si_bridges": 45, "oxygens_on_one_Si": 6, "O_O_bonds": 0}, "structure_from_the_learned_potentials": {"cell_angstrom": [10.5, 10.5, 29.0], "elements": "Si Si O O Si O O Si O Si Si Si O O O O Si Si O O O O Si O O O O O Si O Si O O O O O Si O Si O Si O O O O O O O O O Si O Si Si Si Si O Si O O O O O Si Si O O O O O O Si O Hf O Hf O O O O O O O O O Hf O Hf Hf O O O O O O Hf Hf O Hf Hf O O O O O O Hf Hf O Hf Hf Hf O O Hf O Hf O O Hf O Hf O O Hf Hf O Hf O O O O O O Hf O O O O Hf O Hf O O O Ge O Pm Pm O O Ge O Ge Ge O O O O Pm O O Pm O O O", "tags": "0110000100011010001011010101101001010110101110000001011100011110110101012221211111212112122112121111211222211121222122222222121122211122112211111111111111111111111111", "positions_angstrom": [[4.136, 7.156, 6.351], [8.796, 9.799, 12.88], [7.429, 2.597, 11.095], [8.192, 3.64, 8.67], [0.783, 10.255, 6.003], [3.46, 0.611, 9.035], [5.888, 6.121, 8.57], [4.106, 7.735, 11.964], [10.328, 5.417, 7.948], [1.398, 2.364, 6.497], [1.23, 7.497, 5.922], [6.942, 7.325, 12.862], [9.211, 9.286, 11.406], [1.045, 3.868, 6.073], [2.644, 2.837, 9.967], [9.166, 0.664, 8.868], [3.33, 0.616, 7.428], [4.938, 7.411, 8.967], [5.316, 7.174, 12.903], [4.761, 0.127, 6.889], [4.08, 0.371, 14.164], [7.326, 6.053, 13.771], [5.347, 4.935, 7.548], [3.104, 1.059, 11.745], [4.253, 4.158, 8.457], [7.408, 7.377, 11.293], [7.31, 9.97, 7.104], [1.119, 6.802, 10.066], [8.964, 7.751, 10.902], [4.71, 5.647, 6.232], [8.565, 3.422, 10.274], [0.608, 2.029, 7.878], [0.932, 1.259, 5.368], [1.093, 0.675, 10.09], [3.703, 7.352, 7.91], [2.973, 5.267, 10.329], [5.804, 9.42, 7.172], [4.854, 3.818, 11.266], [9.863, 5.367, 12.398], [8.168, 1.87, 6.723], [10.482, 1.501, 9.275], [9.794, 10.191, 6.6], [8.233, 0.774, 12.744], [5.699, 0.855, 12.084], [2.714, 6.956, 12.286], [0.265, 6.257, 5.479], [1.03, 7.616, 7.552], [5.348, 8.243, 6.104], [2.071, 10.156, 7.021], [5.714, 8.797, 8.676], [7.937, 3.423, 7.096], [9.998, 2.68, 10.249], [8.584, 0.428, 7.346], [2.602, 1.263, 10.248], [3.833, 3.948, 10.041], [1.916, 6.006, 11.214], [6.418, 3.913, 6.919], [10.377, 4.962, 6.386], [2.784, 7.264, 5.494], [4.495, 7.383, 10.469], [9.79, 6.952, 12.053], [8.889, 4.697, 11.264], [6.767, 2.585, 13.833], [0.256, 6.779, 8.717], [4.247, 0.312, 12.6], [9.717, 5.15, 13.987], [2.973, 2.084, 6.798], [9.368, 7.47, 9.358], [0.846, 8.879, 5.152], [3.862, 5.778, 15.12], [8.918, 4.305, 6.141], [6.993, 1.757, 12.426], [3.571, 0.255, 23.784], [10.191, 7.252, 22.32], [6.057, 2.003, 22.02], [8.61, 5.434, 19.7], [6.054, 5.502, 22.028], [4.53, 7.302, 20.001], [4.172, 7.767, 17.469], [4.725, 3.8, 20.164], [4.646, 2.16, 18.234], [1.606, 8.821, 18.448], [0.805, 9.001, 22.028], [9.516, 6.991, 16.372], [0.803, 5.504, 22.034], [0.388, 7.163, 18.03], [4.496, 5.333, 17.969], [2.278, 2.004, 23.412], [5.97, 0.461, 18.318], [8.819, 3.752, 23.789], [8.78, 2.008, 21.825], [6.273, 0.721, 16.24], [9.904, 0.164, 20.155], [3.533, 2.01, 21.828], [7.415, 0.323, 19.848], [10.19, 3.753, 22.317], [3.418, 2.036, 19.802], [7.27, 5.371, 18.007], [8.273, 5.643, 15.57], [8.614, 2.038, 19.728], [6.055, 9.002, 22.025], [10.224, 2.079, 18.408], [7.426, 3.746, 19.942], [3.531, 9.001, 21.832], [3.569, 3.752, 23.787], [8.777, 5.502, 21.832], [2.277, 5.502, 23.417], [3.452, 9.118, 19.216], [9.533, 9.096, 18.058], [8.379, 8.974, 19.76], [2.276, 9.001, 23.416], [0.51, 0.089, 18.361], [8.819, 0.255, 23.779], [8.818, 7.253, 23.79], [7.526, 9.001, 23.413], [6.798, 9.033, 18.171], [10.194, 0.253, 22.312], [6.378, 3.751, 23.838], [3.528, 5.502, 21.83], [7.528, 2.004, 23.409], [3.568, 7.252, 23.785], [4.943, 0.253, 22.314], [6.38, 0.255, 23.838], [1.128, 3.751, 23.844], [3.4, 5.485, 19.778], [7.526, 5.501, 23.415], [7.342, 7.163, 19.792], [6.021, 3.744, 18.332], [1.13, 0.254, 23.838], [1.128, 7.255, 23.848], [6.378, 7.253, 23.841], [1.849, 6.394, 19.249], [2.161, 0.569, 19.404], [7.32, 2.13, 18.055], [4.94, 3.752, 22.313], [8.78, 8.999, 21.83], [10.119, 5.15, 18.23], [3.357, 3.236, 14.388], [0.806, 2.005, 22.025], [4.94, 7.25, 22.314], [2.136, 3.656, 19.623], [6.069, 7.081, 18.129], [4.19, 10.165, 17.754], [9.973, 3.749, 20.219], [0.572, 2.243, 14.304], [3.47, 6.397, 16.642], [6.818, 7.13, 16.238], [5.064, 4.404, 13.58], [8.078, 9.108, 16.057], [9.853, 7.255, 19.998], [5.834, 3.388, 16.231], [0.644, 3.664, 18.542], [0.793, 0.285, 16.373], [7.262, 2.293, 15.811], [10.32, 0.943, 15.055], [9.883, 9.888, 14.102], [7.631, 8.725, 13.499], [1.726, 6.446, 16.612], [8.388, 3.715, 15.914], [3.717, 1.602, 15.913], [8.676, 1.054, 15.736], [4.041, 9.289, 12.122], [1.411, 4.338, 14.93], [1.599, 3.454, 17.06], [0.962, 5.026, 12.114], [4.681, 0.252, 20.161]]}, "structure_after_r2SCAN": {"cell_angstrom": [10.5, 10.5, 29.0], "elements": "Si Si O O Si O O Si O Si Si Si O O O O Si Si O O O O Si O O O O O Si O Si O O O O O Si O Si O Si O O O O O O O O O Si O Si Si Si Si O Si O O O O O Si Si O O O O O O Si O Hf O Hf O O O O O O O O O Hf O Hf Hf O O O O O O Hf Hf O Hf Hf O O O O O O Hf Hf O Hf Hf Hf O O Hf O Hf O O Hf O Hf O O Hf Hf O Hf O O O O O O Hf O O O O Hf O Hf O O O Ge O Pm Pm O O Ge O Ge Ge O O O O Pm O O Pm O O O", "tags": "0110000100011010001011010101101001010110101110000001011100011110110101012221211111212112122112121111211222211121222122222222121122211122112211111111111111111111111111", "positions_angstrom": [[4.136, 7.156, 6.351], [8.799, 9.764, 12.604], [7.332, 2.539, 10.896], [8.192, 3.64, 8.67], [0.783, 10.255, 6.003], [3.46, 0.611, 9.035], [5.888, 6.121, 8.57], [4.03, 7.8, 11.876], [10.328, 5.417, 7.948], [1.398, 2.364, 6.497], [1.23, 7.497, 5.922], [6.851, 7.331, 12.679], [9.14, 9.265, 11.122], [1.045, 3.868, 6.073], [2.563, 2.856, 9.874], [9.166, 0.664, 8.868], [3.33, 0.616, 7.428], [4.938, 7.411, 8.967], [5.252, 7.468, 12.889], [4.761, 0.127, 6.889], [3.956, 0.159, 14.02], [7.192, 5.968, 13.474], [5.347, 4.935, 7.548], [3.08, 1.208, 11.716], [4.253, 4.158, 8.457], [7.272, 7.376, 11.097], [7.31, 9.97, 7.104], [1.057, 6.946, 10.086], [8.835, 7.717, 10.717], [4.71, 5.647, 6.232], [8.542, 3.389, 10.233], [0.608, 2.029, 7.878], [0.932, 1.259, 5.368], [1.081, 0.656, 10.079], [3.703, 7.352, 7.91], [2.824, 5.284, 10.205], [5.804, 9.42, 7.172], [4.725, 3.87, 11.24], [9.766, 5.406, 12.297], [8.168, 1.87, 6.723], [10.479, 1.498, 9.27], [9.794, 10.191, 6.6], [8.19, 0.725, 12.511], [5.639, 0.747, 11.98], [2.668, 6.987, 12.232], [0.265, 6.257, 5.479], [1.03, 7.616, 7.552], [5.348, 8.243, 6.104], [2.071, 10.156, 7.021], [5.714, 8.797, 8.676], [7.937, 3.423, 7.096], [9.981, 2.661, 10.264], [8.584, 0.428, 7.346], [2.571, 1.293, 10.207], [3.732, 3.978, 9.992], [1.867, 6.069, 11.154], [6.418, 3.913, 6.919], [10.377, 4.962, 6.386], [2.784, 7.264, 5.494], [4.497, 7.261, 10.461], [9.628, 6.97, 11.928], [8.802, 4.663, 11.223], [6.761, 2.592, 13.54], [0.256, 6.779, 8.717], [4.149, 0.269, 12.46], [9.676, 5.226, 13.885], [2.973, 2.084, 6.798], [9.29, 7.39, 9.215], [0.846, 8.879, 5.152], [3.624, 5.766, 14.631], [8.918, 4.305, 6.141], [6.928, 1.676, 12.199], [3.382, 0.39, 23.208], [10.002, 7.388, 21.744], [5.868, 2.138, 21.444], [8.427, 5.576, 19.129], [5.866, 5.638, 21.451], [4.338, 7.439, 19.456], [3.947, 7.882, 16.918], [4.543, 3.905, 19.587], [4.412, 2.288, 17.579], [1.417, 8.954, 17.906], [0.617, 9.136, 21.452], [9.261, 7.186, 15.975], [0.615, 5.639, 21.458], [0.209, 7.312, 17.471], [4.316, 5.465, 17.419], [2.089, 2.139, 22.836], [5.787, 0.579, 17.75], [8.631, 3.887, 23.213], [8.592, 2.144, 21.249], [6.266, 0.79, 15.761], [9.72, 0.297, 19.619], [3.344, 2.145, 21.252], [7.23, 0.442, 19.303], [10.002, 3.888, 21.741], [3.252, 2.18, 19.216], [7.113, 5.504, 17.425], [8.114, 5.664, 15.315], [8.41, 2.17, 19.176], [5.867, 9.137, 21.449], [10.029, 2.197, 17.88], [7.246, 3.913, 19.387], [3.343, 9.136, 21.256], [3.38, 3.888, 23.211], [8.589, 5.637, 21.256], [2.088, 5.637, 22.841], [3.255, 9.237, 18.678], [9.348, 9.295, 17.5], [8.186, 9.105, 19.193], [2.088, 9.136, 22.839], [0.325, 0.23, 17.85], [8.631, 0.391, 23.203], [8.629, 7.388, 23.214], [7.337, 9.136, 22.837], [6.608, 9.159, 17.637], [10.005, 0.388, 21.736], [6.19, 3.887, 23.262], [3.339, 5.637, 21.254], [7.339, 2.139, 22.833], [3.379, 7.387, 23.209], [4.755, 0.389, 21.738], [6.192, 0.39, 23.262], [0.939, 3.886, 23.268], [3.213, 5.605, 19.212], [7.337, 5.637, 22.839], [7.162, 7.282, 19.224], [5.828, 3.874, 17.756], [0.942, 0.389, 23.262], [0.939, 7.39, 23.272], [6.189, 7.388, 23.265], [1.673, 6.502, 18.671], [1.991, 0.705, 18.842], [7.099, 2.256, 17.579], [4.751, 3.888, 21.737], [8.591, 9.134, 21.254], [9.936, 5.272, 17.653], [3.258, 3.131, 14.163], [0.617, 2.14, 21.449], [4.752, 7.386, 21.738], [1.946, 3.789, 19.1], [5.871, 7.225, 17.558], [3.998, 10.27, 17.214], [9.796, 3.889, 19.651], [0.49, 2.321, 13.84], [3.254, 6.505, 16.105], [6.608, 7.276, 15.724], [4.998, 4.282, 13.483], [7.884, 9.236, 15.616], [9.677, 7.4, 19.425], [5.849, 3.625, 15.713], [0.449, 3.786, 18.013], [0.868, 0.492, 15.904], [7.225, 2.36, 15.377], [10.251, 1.02, 14.604], [9.917, 9.894, 13.783], [7.665, 8.689, 13.277], [1.511, 6.527, 16.042], [8.384, 3.71, 15.59], [3.119, 1.433, 15.554], [8.658, 1.071, 15.361], [3.81, 9.351, 11.759], [1.389, 4.368, 14.504], [1.452, 3.495, 16.582], [0.88, 5.092, 12.027], [4.5, 0.408, 19.596]]}, "notes_on_the_results": {"known_limit": "Where our DFT code holds a lanthanide's 4f shell in the core, it uses pslibrary's PAW files with an added f projector. That projector was set by agreement with VASP, so a repeat in VASP isn't wholly independent. "}, "run_times": ["melt and quench of 2 cells with the learned potential PET-MAD, 64 runs (166 atoms): 2,229 to 7,440 s each on 4 vCPUs (AMD EPYC, Intel Xeon).", "r²SCAN relaxation in our DFT code, 127 runs (166 atoms): 146 to 2,264 s each on 16 vCPUs (AMD EPYC, Intel Xeon).", "HSE06 single point in our DFT code, 4 runs (166 atoms): 524 to 1,050 s each on 16 vCPUs (AMD EPYC, Intel Xeon)."]}